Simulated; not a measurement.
{"formula": "CeNiC2", "space_group": "Amm2", "property": "phonon-limited electrical resistivity", "method": {"name": "An attempt at harmonic phonons and their coupling to each spin's electrons by linear response in PBEsol, without spin–orbit coupling", "program": "dft", "known_error": "It leaves out magnons and disorder of the spins, and in our tests it gave 0.24 to 0.79 times the measured resistivities of seven magnets that are ordered at 300 K, and Fe's current a polarisation of 21%, against 77% measured in a film (arXiv:2412.20531), but no crystal in those tests has f electrons among its bands."}, "notes": ["It's in PBEsol since we don't run r²SCAN's linear response on magnets.", "The remaining notes are on the crystal's structure and ground state.", "r²SCAN leaves the 4f electron of trivalent Ce at the Fermi level, which can make an insulator a metal. A partly filled 4f shell has several states in r²SCAN, and a calculation can end in one that is up to 0.1 eV per atom above the lowest.", "r²SCAN can give a metal moments that are too large, or that the real one lacks, and can choose the wrong order."], "caution": "The crystal's structure or ground state is in some doubt; see the notes after the results.", "structure": {"cell": {"a": 3.87, "b": 4.506, "c": 6.047}, "sites": [["Ce", "2a", 0, 0, 0], ["Ni", "2b", 0.5, 0, 0.3943], ["C", "4e", 0.5, 0.1524, 0.7036]], "relaxed_in": "r²SCAN", "starting_structure": "a calculated one from the Materials Project"}, "values": {"resistivity_300K_microohm_cm": null}, "measured": ["The measured Néel temperature of its Ce atoms is about 20 K, by muon spin relaxation, on a powder (Bhattacharyya et al., arXiv:1403.2859, 2014)."], "ground_state": {"method": "r²SCAN", "program": "dft", "energy_above_hull_meV_per_atom": 0, "magnetic_order": "antiferromagnetic", "kind_of_order_is_decided_in_this_method": false}, "notes_on_the_results": {"notes": ["No value is given. PBEsol loses its moments, so the response would be of another state than the ground state's. Either state may be the real one. PBEsol treats the f electrons of Ce as ordinary band electrons, which is wrong where they are nearly localised.", "The remaining notes are on the crystal's structure and ground state.", "Learned potentials relaxed some other structures of this formula and put them higher, and DFT didn't calculate them, so one may still be lower.", "The magnetic order is undecided, since the states that were compared may fill their orbitals differently."]}, "run_times": {"this_property": ["PBEsol single point, 3 runs (8 atoms): from 9 s (75 k-points, spin-polarised) to 29 s (1,008 k-points, spin-polarised) on 4 vCPUs (AMD EPYC), summing to 55 s.", "PBEsol relaxation (8 atoms, 360 k-points, spin-polarised, 7 steps): 22 s on 16 vCPUs (AMD EPYC).", "Together these used 9.5 vCPU-minutes."]}}